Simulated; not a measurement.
{"formula": "BeAl2SiN4", "space_group": "I-42m", "property": "Seebeck coefficient against doping and temperature", "of": {"carriers": "holes"}, "method": {"name": "Boltzmann equation at a constant relaxation time, on HSE06's bands with spin–orbit coupling, as our own script fitted them to its levels and r²SCAN's", "program": "The DFT code and BoltzTraP2 26.3.1", "known_error": "In our only tests with gaps over 1 eV in r²SCAN, on three oxides and TiCoSb, whose gaps reach 2.2 eV, it fell short of all 14 measured coefficients, typically by a third."}, "notes": ["BoltzTraP2 interpolated the bands from 519 k-points that symmetry leaves distinct, and misses further points near the edges by about 1 meV.", "Each mass is that of one parabolic band with as many holes and the same conductivity or Seebeck coefficient.", "The values without an axis are for grains of all orientations side by side.", "While one sign of carrier conducts, the coefficient depends on how the relaxation time changes with energy, and not on its length. The second set of values has scattering in proportion to the density of states, which in doped crystals missed measurements by more, nearly always falling short, and sometimes had the wrong sign.", "Doping only moves the Fermi level in the static crystal's bands, which is crude at 10²¹ per cm³. Phonon drag and polarons are left out, and whether the crystal can be so doped or so heated isn't calculated.", "The remaining notes are on the crystal's structure and ground state.", "The gap in r²SCAN is typically 20 to 30% too narrow, by our tests."], "caution": "Some of these results are doubtful; see the notes after them.", "structure": {"cell": {"a": 4.22, "c": 8.446}, "sites": [["Be", "2a", 0, 0, 0], ["Al", "4d", 0, 0.5, 0.25], ["Si", "2b", 0, 0, 0.5], ["N", "8i", 0.2435, 0.2435, 0.3831]], "relaxed_in": "r²SCAN", "starting_structure": "a calculated one from the Alexandria database"}, "values": {"net_doping_per_cm3": [1e+18, 1e+19, 1e+20, 1e+21], "seebeck_coefficient_microvolt_per_K": {"300 K": [735, 537, 339, 152], "600 K": [814, 616, 418, 224], "900 K": [859, 660, 462, 266]}, "seebeck_coefficient_with_scattering_by_density_of_states_microvolt_per_K": {"300 K": [686, 489, 295, 123], "600 K": [773, 574, 377, 185], "900 K": [818, 620, 422, 227]}, "seebeck_coefficient_by_axis_microvolt_per_K": {"a": {"300 K": [734, 536, 339, 152], "600 K": [814, 616, 418, 224], "900 K": [858, 660, 461, 265]}, "c": {"300 K": [736, 538, 341, 152], "600 K": [814, 616, 418, 224], "900 K": [860, 662, 464, 268]}}, "conductivity_over_relaxation_time_1e18_per_ohm_m_s": {"300 K": [0.022, 0.22, 2.2, 21], "600 K": [0.02, 0.2, 2.0, 20], "900 K": [0.019, 0.19, 1.9, 18]}, "conductivity_over_relaxation_time_by_axis_1e18_per_ohm_m_s": {"a": {"300 K": [0.022, 0.22, 2.2, 21], "600 K": [0.02, 0.2, 2.0, 20], "900 K": [0.019, 0.19, 1.9, 18]}, "c": {"300 K": [0.022, 0.22, 2.2, 21], "600 K": [0.02, 0.2, 2.0, 20], "900 K": [0.019, 0.19, 1.9, 18]}}, "fermi_level_below_the_valence_band_top_eV": {"300 K": [-0.15, -0.09, -0.03, 0.05], "600 K": [-0.36, -0.24, -0.12, 0.01], "900 K": [-0.59, -0.42, -0.24, -0.05]}, "conductivity_mass_in_electron_masses": {"300 K": [1.3, 1.3, 1.3, 1.3], "600 K": [1.4, 1.4, 1.4, 1.4], "900 K": [1.5, 1.5, 1.5, 1.5]}, "seebeck_mass_in_electron_masses": {"300 K": [6.5, 6.5, 6.5, 6.2], "600 K": [6.0, 6.0, 6.0, 5.9], "900 K": [5.6, 5.6, 5.6, 5.6]}, "highest_power_factor_over_relaxation_time_1e10_W_per_m_K2_s": {"300 K": 49, "600 K": 100, "900 K": 130}, "doping_at_that_power_factor_per_cm3": {"300 K": 1e+21, "600 K": 1e+21, "900 K": 1e+21}, "seebeck_coefficient_at_that_power_factor_microvolt_per_K": {"300 K": 155, "600 K": 224, "900 K": 266}, "gap_of_these_bands_eV": 4.68}, "ground_state": {"method": "r²SCAN", "program": "dft", "energy_above_hull_meV_per_atom": 50, "magnetic_order": "none"}, "notes_on_the_results": {"notes": ["The bands are r²SCAN's, corrected by a fit to HSE06's own levels at 60 k-points. Near the edges the fit misses a point that is left out of it by about 1 meV, on average.", "The bands have a gap of 4.68 eV, against a gap of 4.03 eV in r²SCAN with spin–orbit coupling.", "Within 0.3 eV of their top, the valence bands have maxima at Γ (one valley, shared by 2 bands), at Γ (one valley, 0.03 eV lower) and at the zone-boundary point k = (0.5, 0.5, 0) (2 valleys, 0.30 eV lower). Here k is in the reciprocal axes of the conventional cell. Valleys with a barrier of under 15 meV between them count as one.", "The highest power factor is sought among the dopings of 10¹⁷ to 10²¹ per cm³ that give the coefficient the carriers' own sign, and leave the Fermi level within 0.5 eV of the gap. At 600 and 900 K it is still rising at one of those limits."]}, "run_times": {"this_property": ["r²SCAN+SOC single point with band energies, 3 runs (8 atoms, 128 k-points): from 10 s (bands at 66 k-points) to 15 s (bands at 214 k-points) on 16 vCPUs (AMD EPYC), summing to 38 s.", "r²SCAN+SOC single point with band energies, 2 runs (8 atoms, 128 k-points): 11 s (bands at 12 k-points) and 17 s (bands at 42 k-points) on 4 vCPUs (AMD EPYC).", "Gaussian-process model of a hybrid's correction to the bands, 3 runs: 3 to 4 s each on 4 vCPUs (Intel Xeon), summing to 11 s.", "HSE06+SOC single point with band energies, 2 runs (8 atoms, 75 k-points, light settings): 24 s (bands at 28 k-points) and 24 s (bands at 20 k-points) on 16 vCPUs (AMD EPYC).", "BoltzTraP2, band interpolation and Boltzmann transport (8 atoms, 14 bands, 519 irreducible k-points): 12 s on 4 vCPUs (Intel Xeon).", "BoltzTraP2, band interpolation and search for valleys (8 atoms, 14 bands, 519 irreducible k-points): 6 s on 4 vCPUs (Intel Xeon).", "Together these used 27 vCPU-minutes."]}}